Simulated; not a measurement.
{"formula": "HfCo2", "space_group": "Fd-3m", "property": "phonon spectrum", "method": {"name": "harmonic phonons by finite displacements in r²SCAN", "program": "The DFT code for the forces and phonopy 4.13 for the interpolation, with our own scripts for the force constants and sums", "known_error": "In our tests on crystals that r²SCAN makes magnetic metals, the highest optical frequency at Γ, without any longitudinal shift, was typically 4% from the measured one and at worst 19% (12 crystals), but it gave a stable ferromagnet (hcp Co) a large imaginary mode in two programs."}, "notes": ["The force constants are from frozen waves at 6 distinct wavevectors, on a superlattice that is at least 13 Å across.", "The electrons are smeared by 0.15 eV, which weakens any anomaly that comes from the Fermi surface.", "The sums over the modes are given whether or not the crystal survives to each temperature, and leave out anharmonicity, thermal expansion, the electrons' part and the spins' part.", "The k-points can move a metal's low modes far: in our tests a denser mesh raised one by half in one metal, and made a large imaginary one real in another.", "The spectrum is that of this magnetic state, and weak moments that the real metal lacks could hide an instability.", "An instability that the Fermi surface causes between the calculated wavevectors could be missed, as could a weak one to a uniform strain.", "The Debye temperature is that of a Debye spectrum with the same mean frequency, and can lie far from the usual one, which rests on the sound waves.", "The dispersion's lines are in the reciprocal axes of the conventional cell, and run from Γ up to the wave that doubles the primitive cell. A point with * is interpolated, which is least sure for the lowest branches, and can make a real mode imaginary.", "The values leave out spin–orbit coupling.", "The remaining notes are on the crystal's structure and ground state.", "r²SCAN puts the magnetic metals Cr, Fe and Co too low in energy beside many of their compounds, so one that has been made can seem unstable, most of all where that element is among its competing phases.", "r²SCAN can give a metal moments that are too large, or that the real one lacks, and can choose the wrong order."], "caution": "The crystal's structure or ground state is in some doubt; see the notes after the results.", "values": {"has_imaginary_modes": false, "highest_frequency_cm-1": 343, "optical_frequencies_at_gamma_cm-1": [117, 117, 117, 137, 137, 137, 161, 161, 161, 257, 257, 257, 259, 259, 343], "frequencies_at_zone_boundary_cm-1": {"X": [58, 58, 121, 121, 139, 139, 139, 139, 209, 209, 215, 215, 230, 230, 243, 243, 302, 302], "L": [64, 64, 91, 109, 109, 146, 154, 154, 158, 210, 210, 217, 222, 222, 258, 258, 266, 321]}, "dispersion_cm-1": {"(ζ, 0, 0)": {"ζ = 0": [0, 0, 0, 117, 117, 117, 137, 137, 137, 161, 161, 161, 257, 257, 257, 259, 259, 343], "ζ = 1/4*": [33, 33, 55, 116, 116, 133, 136, 143, 143, 163, 164, 164, 256, 256, 257, 257, 261, 340], "ζ = 1/2": [54, 54, 93, 114, 114, 132, 153, 153, 170, 172, 176, 176, 248, 251, 255, 255, 272, 331], "ζ = 3/4*": [59, 59, 113, 123, 123, 126, 150, 150, 191, 197, 197, 206, 235, 244, 249, 249, 287, 317], "ζ = 1": [58, 58, 121, 121, 139, 139, 139, 139, 209, 209, 215, 215, 230, 230, 243, 243, 302, 302]}, "(ζ, ζ, 0)": {"ζ = 0": [0, 0, 0, 117, 117, 117, 137, 137, 137, 161, 161, 161, 257, 257, 257, 259, 259, 343], "ζ = 1/4*": [38, 45, 73, 116, 124, 126, 137, 146, 157, 161, 166, 174, 251, 254, 258, 259, 263, 337], "ζ = 1/2": [56, 64, 94, 118, 136, 137, 148, 171, 172, 175, 182, 219, 225, 241, 257, 259, 275, 322], "ζ = 3/4*": [58, 64, 106, 118, 138, 140, 153, 173, 195, 198, 199, 208, 226, 235, 250, 255, 293, 308], "ζ = 1": [58, 58, 121, 121, 139, 139, 139, 139, 209, 209, 215, 215, 230, 230, 243, 243, 302, 302]}, "(ζ, ζ, ζ)": {"ζ = 0": [0, 0, 0, 117, 117, 117, 137, 137, 137, 161, 161, 161, 257, 257, 257, 259, 259, 343], "ζ = 1/8*": [26, 26, 50, 118, 118, 122, 139, 139, 144, 160, 164, 164, 256, 256, 258, 258, 259, 341], "ζ = 1/4*": [46, 46, 81, 117, 117, 129, 145, 145, 158, 172, 175, 175, 249, 249, 259, 259, 265, 334], "ζ = 3/8*": [59, 59, 90, 112, 112, 141, 152, 152, 158, 193, 193, 202, 236, 236, 259, 259, 267, 325], "ζ = 1/2": [64, 64, 91, 109, 109, 146, 154, 154, 158, 210, 210, 217, 222, 222, 258, 258, 266, 321]}}, "density_of_states": {"bin_width_cm-1": 20, "percent_of_modes": [0, 0, 5, 6, 3, 8, 8, 13, 9, 7, 7, 9, 14, 3, 2, 3, 2, 0]}, "mean_frequency_cm-1": 180, "mean_frequency_by_element_cm-1": {"Hf": 110, "Co": 216}, "debye_temperature_of_the_mean_frequency_K": 346, "widest_gap_cm-1": 0, "zero_point_energy_meV_per_atom": 33.5, "vibrational_free_energy_meV_per_atom": {"50 K": 33, "100 K": 30, "200 K": 12, "298 K": -16, "600 K": -145, "1000 K": -375}, "vibrational_entropy_J_per_K_mol_atoms": {"50 K": 3.0, "100 K": 10.1, "200 K": 22.9, "298 K": 31.9, "600 K": 48.6, "1000 K": 61.2}, "isochoric_heat_capacity_J_per_K_mol_atoms": {"50 K": 6.2, "100 K": 14.8, "200 K": 21.4, "298 K": 23.2, "600 K": 24.5, "1000 K": 24.8}, "isochoric_specific_heat_at_298_K_J_per_g_K": 0.235, "mean_on_site_force_constant_N_per_m": {"Hf": 145, "Co": 173}, "rms_displacement_along_one_axis_at_298_K_Å": {"Hf": 0.076, "Co": 0.065}, "rms_displacement_along_one_axis_at_0_K_Å": {"Hf": 0.032, "Co": 0.038}}, "measured": ["Measured: Debye temperature 368 K (from elastic constants)."], "structure": {"origin_choice": 2, "cell": {"a": 6.89}, "sites": [["Hf", "8a", 0.125, 0.125, 0.125], ["Co", "16d", 0.5, 0.5, 0.5]], "relaxed_in": "r²SCAN", "starting_structure": "a measured one from the Crystallography Open Database"}, "ground_state": {"method": "r²SCAN", "program": "dft", "energy_above_hull_meV_per_atom": 22, "magnetic_order": "ferromagnetic"}, "notes_on_the_results": {"notes": ["The zone's boundary is listed only where a wave doubles the cell. The softest mode there has 98% of its kinetic energy on Hf, and moves the atoms mostly across the wavevector. Hf moves furthest.", "The spectrum has no gap wider than 6 cm⁻¹.", "The forces are those of its calculated ferromagnetic order at 0 K.", "The remaining notes are on the crystal's structure and ground state.", "Learned potentials relaxed some other structures of this formula and put them higher, and DFT didn't calculate them, so one may still be lower."]}, "run_times": {"this_property": ["r²SCAN single point (6 atoms, 12×12×12 k-mesh, spin-polarised): 27 s on 4 vCPUs (AMD EPYC).", "r²SCAN single point, 14 runs (spin-polarised): from 86 s (6 atoms, 12×12×12 k-mesh) to 10 min (24 atoms, 432 k-points) on 16 vCPUs (AMD EPYC), summing to 78 min.", "phonopy, phonon spectrum and thermal properties from given force constants (6 atoms): 2 s on 4 vCPUs (AMD EPYC).", "phonopy, phonon density of states from given force constants (6 atoms): 2 s on 4 vCPUs (AMD EPYC).", "phonopy, phonon dispersion from given force constants (6 atoms): 2 s on 4 vCPUs (AMD EPYC).", "Together these used 21 vCPU-hours."]}}